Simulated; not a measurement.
{"formula": "Sr2NiIr3Si4", "space_group": "P-4m2", "property": "Mössbauer parameters", "of": {"nucleus": "193Ir"}, "method": {"name": "r²SCAN", "program": "dft", "known_error": "These runs use the DFT code's usual PAW data, as the ground state did."}, "notes": ["The hyperfine field rests on the calculated magnetic order, leaves out its orbital and dipolar parts, which can be as large, and isn't given as a value. It has hardly been tested at this nucleus, and may be several times off.", "Spin–orbit coupling is left out, which can move the gradients at and beside Ir. In our tests it moved some heavy elements' by next to nothing, and Bi's in Bi₂Se₃ by over half.", "The gradients are those of the magnetic state, whose order, uneven filling of the orbitals or slight distortion can give a site a gradient or an asymmetry that the structure's symmetry forbids."], "caution": "The crystal's structure or ground state is in some doubt; see the notes after the results.", "structure": {"cell": {"a": 4.163, "c": 10.031}, "sites": [["Sr", "2g", 0, 0.5, 0.2494], ["Ni", "1a", 0, 0, 0], ["Ir", "1b", 0.5, 0.5, 0], ["Ir", "2g", 0, 0.5, 0.6255], ["Si", "1c", 0.5, 0.5, 0.5], ["Si", "1d", 0, 0, 0.5], ["Si", "2g", 0, 0.5, 0.8801]], "relaxed_in": "r²SCAN", "starting_structure": "a calculated one from the Alexandria database"}, "values": {"sites": {"Ir1": {"isomer_shift_mm_per_s": 0.77, "quadrupole_splitting_mm_per_s": 0.97, "Vzz_1e21_V_per_m2": 6.27, "asymmetry": 0, "Vzz_axis": "along c", "contact_hyperfine_field_T": null}, "Ir2": {"isomer_shift_mm_per_s": 1.38, "quadrupole_splitting_mm_per_s": -1.57, "Vzz_1e21_V_per_m2": -10.2, "asymmetry": 0.12, "Vzz_axis": "along c (towards a neighbouring Si)", "contact_hyperfine_field_T": null}}, "mean_isomer_shift_mm_per_s": 1.17}, "ground_state": {"method": "r²SCAN", "program": "dft", "energy_above_hull_meV_per_atom": 99, "magnetic_order": "ferromagnetic", "kind_of_order_is_decided_in_this_method": false}, "notes_on_the_results": {"notes": ["The parameters are for atoms at rest. Velocities are for the γ ray of 73 keV. The splitting has the sign of eQVzz, for the ground level's tabulated quadrupole moment Q of +751 mb (Stone, IAEA, INDC(NDS)-0833, 2021). A site's number counts its element's sites in the structure's order.", "At Ir1 the calculation gives a contact hyperfine field of +38.7 T, counted as positive along the crystal's net spin moment.", "At Ir2 the calculation gives a contact hyperfine field of −0.7 T, counted as positive along the crystal's net spin moment.", "By Löwdin's projections in the DFT code, Ir1's d orbitals hold 8.12 electrons, and dxy + dx²−y² − (dxz + dyz)/2 − dz² is −0.23, with z along the axis of Vzz; Ir2's d orbitals hold 8.16 electrons, and dxy + dx²−y² − (dxz + dyz)/2 − dz² is +0.02, with z along the axis of Vzz. These counts move charge from anions to cations, so they compare only between sites with like neighbours, and to about 0.03 electron. A positive imbalance makes Vzz more positive, but uneven p orbitals, which aren't counted, often outweigh it.", "The isomer shift is against Ir metal, from the density at the nucleus by a straight line that is fitted to the measured shifts of 7 sites. So few sites make the known error itself unsure, and five of them are complex ions, which we calculated in salts of our own choice.", "The remaining notes are on the crystal's structure and ground state.", "The magnetic order is undecided, since the lowest states are too close to rank with confidence. DFT often gives a metal weak moments that the real one lacks, so this one's may not be real."]}, "run_times": {"this_property": ["r²SCAN single point with electric field gradients (10 atoms, 2,250 k-points, spin-polarised): 3.3 min on 16 vCPUs (Intel Xeon).", "r²SCAN single point with electric field gradients on a coarser k-mesh as a check (10 atoms, 1,152 k-points, spin-polarised): 5.5 min on 4 vCPUs (Intel Xeon).", "r²SCAN single point (10 atoms, 576 k-points, spin-polarised): 35 s on 16 vCPUs (AMD EPYC).", "Together these used 85 vCPU-minutes."]}}